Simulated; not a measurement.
{"formula": "Ce(BH4)3", "space_group": "Fm-3c", "property": "electric field gradients and quadrupole couplings", "method": {"name": "r²SCAN", "program": "dft", "known_error": "In our tests on 74 crystals, none a known magnet or with a U, 83 quadrupole couplings lay typically 10% from the measured ones, but small ones can be far off, and in four salts with nearly degenerate d orbitals Fe's Mössbauer splittings were mostly 1.6 to 3 times too large."}, "notes": ["The gradients are for atoms at rest. Vzz is the tensor's principal value of largest size. A coupling is the size of eQVzz/h, for the isotope's tabulated quadrupole moment Q (Stone, IAEA, INDC(NDS)-0833, 2021).", "Spin–orbit coupling is left out, which can move the gradients at and beside Ce. In our tests it moved some heavy elements' by next to nothing, and Bi's in Bi₂Se₃ by over half.", "Our tests had no ²H.", "The remaining notes are on the crystal's structure and ground state.", "r²SCAN leaves the 4f electron of trivalent Ce at the Fermi level, which can make an insulator a metal. A partly filled 4f shell has several states in r²SCAN, and a calculation can end in one that is up to 0.1 eV per atom above the lowest.", "r²SCAN can choose the wrong magnetic order, or give one to a crystal that really has none."], "caution": "The crystal's structure or ground state is in some doubt; see the notes after the results.", "values": {"sites": {"Ce": {"Vzz_1e21_V_per_m2": null}, "B": {"Vzz_1e21_V_per_m2": -0.187, "asymmetry": 0.0, "Vzz_axis": "along ⟨100⟩", "isotope": "11B", "quadrupole_coupling_size_MHz": 0.183, "highest_NQR_line_MHz": 0.092}, "H": {"Vzz_1e21_V_per_m2": 1.74, "asymmetry": 0.17, "isotope": "2H", "quadrupole_coupling_size_MHz": 0.12, "highest_NQR_line_MHz": 0.095}}}, "structure": {"cell": {"a": 11.538}, "sites": [["Ce", "8b", 0, 0, 0], ["B", "24c", 0.25, 0, 0], ["H", "96i", 0, 0.0883, 0.191]], "relaxed_in": "r²SCAN", "starting_structure": "a calculated one from the Open Quantum Materials Database"}, "ground_state": {"method": "r²SCAN", "program": "dft", "energy_above_hull_meV_per_atom": 0, "magnetic_order": "ferromagnetic", "kind_of_order_is_decided_in_this_method": false}, "notes_on_the_results": {"notes": ["In 10²¹ V/m², Vzz comes out as +4.54 (asymmetry 0.68) at Ce. That isn't given as a value, since the f shell may be partly filled, and this calculation can't be relied on for which of its orbitals are filled.", "Among the atoms of B, Vzz lies along 3 different directions.", "By Löwdin's projections, B's p orbital along the axis of Vzz holds 0.94 electrons, and the two across it 0.87 each on average. These counts move charge from anions to cations, so they compare only between sites with like neighbours, and to about 0.03 electron. In our tests an imbalance of under 0.2 electron followed the gradient poorly.", "The gradients are those of the magnetic state, whose order, uneven filling of the orbitals or slight distortion can give a site a gradient or an asymmetry that the structure's symmetry forbids. Where it makes a site's atoms differ, the largest is given. Vzz runs from −0.187 to −0.144 at B. An NQR line leaves out the hyperfine field of that order, which would split it.", "The remaining notes are on the crystal's structure and ground state.", "The magnetic order is undecided, since the lowest states are too close to rank with confidence.", "A distortion to a lower symmetry shifts atoms by up to 0.01 Å, which is averaged out in the structure that is given.", "Beside the open 4f shell of trivalent Ce, the gap in r²SCAN usually opens at the 4f levels, and one of this size was typically a third of HSE06's in our tests."]}, "run_times": {"this_property": ["r²SCAN single point with electric field gradients (64 atoms, 64 k-points, spin-polarised): 76 s on 16 vCPUs (Intel Xeon).", "r²SCAN single point (64 atoms, 64 k-points, spin-polarised): 1.7 min on 16 vCPUs (Intel Xeon).", "Together these used 47 vCPU-minutes."]}}